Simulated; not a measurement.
{"formula": "WSiO5", "space_group": "C2/c", "property": "surface energy and band edges", "of": {"face": "(1 1 -1)", "terminations": ["2 O, with O at 0.15 Å beneath it as cut", "O, with O at 0.19 Å and W at 0.89 Å beneath it as cut"]}, "method": {"name": "r²SCAN on a slab", "program": "dft"}, "notes": ["The cut breaks 5.5 W–O (1.90 Å) and 2.7 Si–O (1.61 Å) bonds per nm², for the two new faces together.", "The slab's two sides differ, so its energy and stress are their means, and any pair of numbers is in the order of the terminations.", "The slab is bare and stoichiometric. A learned potential (PET-OMat) chose its cut.", "The values leave out spin–orbit coupling.", "The remaining notes are on the crystal's structure and ground state.", "The gap in r²SCAN is typically 20 to 30% too narrow, by our tests."], "caution": "Some of these results are doubtful; see the notes after them.", "values": {"mean_surface_energy_J_per_m2": null, "ionisation_energy_eV": null, "electron_affinity_eV": null}, "structure": {"cell": {"a": 7.431, "b": 7.417, "c": 7.341, "beta": 119.5}, "sites": [["W", "4a", 0, 0, 0], ["Si", "4e", 0, 0.3775, 0.25], ["O", "4e", 0, 0.9345, 0.25], ["O", "8f", -0.001, 0.2457, 0.072], ["O", "8f", 0.2054, 0.5005, 0.3517]], "relaxed_in": "r²SCAN", "starting_structure": "a calculated one from the Alexandria database", "slab": {"atoms": 140, "thickness_A": 24.2, "surface_cell": {"a": 7.44, "b": 10.5, "gamma": 111.3}}}, "ground_state": {"method": "r²SCAN", "program": "dft", "energy_above_hull_meV_per_atom": 62, "magnetic_order": "none"}, "notes_on_the_results": {"notes": ["As cut, the slab has an electric field inside, from a polar cut or from charge that passes between its sides, and it wasn't relaxed. Another termination of this face needn't have one. Such a field tilts a slab's levels, and makes its energy depend on its thickness. So its figures are unreliable, and none is given as a value."], "on_the_method": {"known_error": "None applies, since it gives no value."}}, "run_times": {"this_property": ["The learned potential PET-OMat, first guess at the structure, which DFT may not use (14 atoms): 9 s on 4 vCPUs (AMD EPYC).", "The learned potential PET-OMat, screening and relaxations of candidate slabs, 4 runs (at most 128 atoms): from 1.9 min (1 face) to 28 min (13 faces) on 16 vCPUs (AMD EPYC), summing to 39 min.", "r²SCAN relaxation in a fixed cell, 5 runs (cell with vacuum): from 30 s (42 atoms, 12 k-points, 10 steps) to 66 s (70 atoms, 12 k-points, 9 steps) on 16 vCPUs, summing to 3.8 min.", "r²SCAN relaxation in a fixed cell (56 atoms, 9 k-points, cell with vacuum, 8 steps): 2.2 min on 4 vCPUs (Intel Xeon).", "r²SCAN single point, 9 runs: from 6 s (14 atoms, 60 k-points) to 67 s (42 atoms, 12 k-points, cell with vacuum) on 4 vCPUs, summing to 4.6 min.", "r²SCAN single point, 11 runs: from 12 s (56 atoms, 4 k-points, cell with vacuum) to 13 min (140 atoms, 44 k-points, cell with vacuum) on 16 vCPUs, summing to 29 min.", "r²SCAN single point with band energies, 3 runs (cell with vacuum): from 59 s (84 atoms, 9 k-points, bands at 20 k-points) to 87 s (84 atoms, 9 k-points, bands at 16 k-points) on 16 vCPUs (Intel Xeon), summing to 3.6 min.", "r²SCAN single point with band energies, 2 runs (14 atoms, bands at 1 k-point): 5 s (45 k-points) and 13 s (54 k-points) on 4 vCPUs (Intel Xeon).", "HSE06 single point with band energies (14 atoms, 54 k-points, bands at 2 k-points): 12 s on 16 vCPUs (AMD EPYC).", "HSE06 single point, 3 runs (cell with vacuum): from 62 s (56 atoms, 4 k-points) to 75 s (42 atoms, 6 k-points) on 16 vCPUs (Intel Xeon), summing to 3.4 min.", "Together these used 22 vCPU-hours.", "These runs were for 5 cuts of its faces together."]}}